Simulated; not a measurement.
{"material": "amorphous SiO₂/largely crystalline HfO₂ with an oxide layer of 50% Nb and 50% Ti", "family": "dipole layers between amorphous silica and largely crystalline hafnia", "design": {"dopant": "Nb", "codopant": "Ti", "share": 50}, "added_cations_1e14_per_cm2": {"Nb": 3.63, "Ti": 3.63}, "method": "Learned potentials made this structure. NEP89 quenched the two films, and PET-MAD relaxed them, and then, with every mass set to 25 u, melted the middle of the stack at 5000 K, held it at 3200 K for 4.5 ps, cooled it to 1400 K in 9 ps and then to 100 K, and relaxed it. r²SCAN at 500 eV (PAW, Γ point, dipole correction) then relaxed it for up to 12 steps, towards 0.12 eV/Å. Atoms tagged 0 stayed where the potentials put them, and those tagged 2 moved as one body. The undoped stacks' and crystalline oxides' values were calculated beforehand in the DFT code, with the same PAW files. A threshold shift is the vacuum step of a blank, which is the same stack with a layer of HfO₂, less this stack's.", "check_against_measurements": "This method missed its check: for six elements, differences between mean shifts were 0.32 V off, where 0.25 was allowed and predicting no change gives 0.44. That supports a large change's direction, and not its size. The other quantities are unchecked. No measured shift was compared for Nb. Measured with Ti alone, in other stacks: about +0.25 V for 1 nm of its oxide (Maeng et al., Applied Physics Letters 96, 082905, 2010).", "limits": "There is no silicon channel, gate metal or fixed charge, and the layer was put at the interface by hand. The potentials have no explicit long-range electrostatics. PET-MAD's energies favour large dipoles more than r²SCAN's do, so it probably exaggerates differences between layers. The slab's free faces can set its gap. The melt's height is fixed by an assumed volume for each oxide, which the added thickness mostly repeats.", "note": "This is one small glass. Its step scatters from glass to glass by 0.6 to 1.2 V, depending on the layer, so only the mean of many is a prediction. A state's shares are as the DFT code divides it among the atoms, and another division would give other shares.", "zero_of_the_shifts": "The blank only adds HfO₂ to HfO₂, which should shift nothing, yet its vacuum step lies 0.26 ± 0.05 V from that of the stack with no layer, for an unknown cause. So the zero of these shifts is unsure by about that much, and those from the blank were mostly more negative than the measured ones. This layer's mean shift is negative from the blank and positive from the stack with no layer, so the calculation doesn't show which way it moves a threshold.", "threshold_shift_of_all_cells_V": {"mean": -0.101, "standard_error": 0.06, "cells": 127, "mean_from_the_stack_with_no_layer": 0.162}, "r2SCAN": {"vacuum_step_hafnia_less_silica_eV": -2.184, "slab_gap_eV": 3.256, "highest_filled_state_shares": {"O": 0.95, "Si": 0.02, "Hf": 0.01, "Nb": 0.0, "Ti": 0.03}, "lowest_empty_state_shares": {"O": 0.25, "Si": 0.0, "Hf": 0.02, "Nb": 0.2, "Ti": 0.52}, "threshold_shift_V": 0.723, "largest_force_left_eV_per_angstrom": 0.114, "dopants": {"Nb": {"effective_coordination_number": 4.36, "oxygen_bond_angstrom": 1.9, "share_of_its_oxygens_on_Si": 0.17, "share_of_its_oxygens_on_Hf": 0.67}, "Ti": {"effective_coordination_number": 4.03, "oxygen_bond_angstrom": 1.852, "share_of_its_oxygens_on_Si": 0.13, "share_of_its_oxygens_on_Hf": 0.73}}, "Si_O_Si_bridges": 43, "oxygens_on_one_Si": 10, "O_O_bonds": 0}, "structure_from_the_learned_potentials": {"cell_angstrom": [10.5, 10.5, 29.0], "elements": "O Si O O O O O O O O O O O Si Si Si O O Si Si O O O O Si Si O Si Si O Si O Si O O O O Si O Si Si O O O Si O O O O O Si O O O O O O O Si O Si O Si O O Si Si Si Si O O O Hf O O Hf Hf O O O O O O O O O O O O Hf O O O Hf O Hf O O O O O O Hf O Hf O O Hf Hf Hf O O Hf O O O Hf Hf O O O O Hf O Hf Hf O Hf O Hf O Hf O O Hf Hf O O O Hf O O O Hf O O O Nb O O O O Nb O O Ti Nb O O O O O O Ti O O O Nb Ti Ti", "tags": "01100111000100001100110111110001100100111000001010010110000111100011001111121122222111212221111211212221112211212222112211212122112221122211121211111111111111111111111111", "positions_angstrom": [[9.02, 7.674, 5.892], [7.211, 0.287, 11.541], [3.225, 7.431, 10.511], [6.569, 7.898, 8.501], [5.704, 0.952, 7.543], [2.284, 7.445, 13.05], [7.397, 6.335, 12.392], [3.102, 1.224, 9.832], [7.184, 9.766, 5.954], [5.627, 4.313, 5.326], [6.888, 3.154, 7.21], [1.31, 3.806, 11.99], [9.786, 10.264, 5.851], [10.114, 6.482, 6.23], [3.222, 9.884, 6.172], [6.782, 3.162, 5.582], [4.766, 8.597, 14.779], [4.816, 6.913, 12.471], [4.653, 4.762, 6.591], [9.652, 3.538, 5.866], [5.7, 6.217, 10.199], [0.602, 7.724, 10.262], [3.261, 10.345, 7.724], [5.723, 2.881, 9.56], [5.938, 5.956, 11.761], [1.919, 6.947, 9.73], [1.749, 9.847, 9.987], [9.92, 7.633, 11.328], [9.175, 4.836, 8.488], [6.327, 1.685, 5.091], [5.993, 0.391, 6.019], [7.196, 10.104, 10.046], [7.698, 0.406, 15.6], [0.166, 2.249, 5.725], [3.303, 5.57, 6.167], [10.083, 6.017, 11.834], [5.41, 5.811, 7.557], [2.508, 6.942, 6.584], [0.437, 7.301, 16.623], [5.736, 2.856, 11.18], [7.773, 8.808, 9.244], [2.224, 7.022, 8.176], [3.272, 8.268, 6.091], [9.987, 6.098, 7.822], [8.67, 9.215, 6.382], [1.891, 0.118, 5.55], [8.593, 7.988, 10.441], [4.352, 3.371, 7.428], [1.92, 1.06, 12.128], [10.084, 5.055, 5.419], [0.534, 0.724, 6.254], [9.829, 4.324, 9.915], [1.067, 7.062, 5.872], [0.075, 0.664, 13.952], [6.995, 1.892, 11.507], [8.748, 9.251, 8.004], [8.274, 3.358, 5.01], [9.363, 3.619, 7.449], [5.638, 2.512, 8.016], [5.939, 4.328, 11.84], [2.681, 0.136, 11.094], [6.1, 10.111, 12.483], [0.489, 4.774, 11.0], [4.597, 10.316, 5.451], [0.81, 0.624, 7.883], [6.348, 6.304, 8.757], [9.504, 10.022, 13.434], [3.488, 7.804, 12.055], [2.168, 0.381, 8.773], [7.698, 5.417, 8.752], [3.592, 9.495, 11.951], [1.653, 5.404, 10.084], [2.019, 4.777, 19.876], [1.79, 3.816, 18.056], [7.235, 0.672, 19.776], [1.901, 0.724, 23.557], [1.558, 10.274, 19.895], [5.519, 5.962, 16.152], [3.65, 7.123, 23.989], [3.65, 9.93, 23.93], [7.149, 9.932, 23.937], [7.152, 1.873, 23.988], [3.651, 4.681, 23.935], [6.173, 0.323, 15.094], [7.153, 5.84, 19.634], [0.225, 3.731, 20.247], [8.891, 4.727, 21.981], [3.612, 9.146, 20.25], [8.9, 7.448, 22.174], [8.9, 0.726, 23.56], [5.399, 9.975, 21.976], [5.038, 1.013, 18.711], [8.398, 1.803, 15.072], [5.572, 9.836, 19.728], [0.079, 8.816, 20.38], [1.901, 5.975, 23.562], [1.682, 9.04, 18.373], [3.281, 7.297, 16.782], [8.89, 9.976, 21.975], [9.594, 3.734, 13.548], [7.149, 4.683, 23.943], [5.4, 4.727, 21.98], [5.402, 0.726, 23.561], [6.245, 2.729, 16.314], [1.085, 7.418, 14.672], [3.921, 6.039, 19.616], [3.651, 1.871, 23.987], [0.152, 3.312, 22.462], [6.92, 2.104, 18.33], [0.223, 2.358, 18.209], [1.898, 4.723, 21.979], [9.065, 8.745, 18.237], [3.653, 8.561, 22.458], [1.902, 2.196, 22.17], [5.401, 7.448, 22.176], [1.898, 9.972, 21.974], [3.245, 7.73, 18.724], [8.716, 4.618, 19.829], [0.149, 9.93, 23.927], [0.152, 7.123, 23.987], [9.69, 5.961, 18.745], [7.723, 0.539, 17.202], [0.151, 8.56, 22.457], [2.072, 1.538, 19.14], [7.151, 3.316, 22.464], [8.776, 9.876, 19.827], [7.152, 7.124, 23.99], [3.652, 3.312, 22.461], [10.25, 0.774, 19.473], [2.796, 2.668, 12.885], [0.153, 1.872, 23.986], [8.9, 5.977, 23.565], [5.403, 2.198, 22.175], [7.094, 3.364, 20.363], [3.659, 2.372, 18.127], [5.402, 5.976, 23.565], [8.901, 2.2, 22.173], [0.15, 4.681, 23.932], [7.125, 8.715, 20.37], [5.521, 4.841, 19.902], [0.418, 1.256, 16.523], [1.901, 7.446, 22.172], [5.417, 3.557, 18.419], [7.15, 8.565, 22.461], [7.217, 4.713, 14.609], [3.082, 0.979, 16.766], [3.499, 0.832, 14.151], [0.013, 7.576, 18.334], [1.897, 5.589, 15.099], [10.48, 3.697, 16.278], [1.664, 9.276, 15.193], [1.568, 6.657, 19.34], [10.112, 2.439, 14.853], [4.354, 3.732, 14.034], [8.784, 3.068, 18.415], [4.938, 7.664, 16.333], [5.428, 4.124, 15.47], [3.669, 3.744, 16.511], [10.097, 8.575, 12.744], [5.166, 8.521, 18.118], [9.657, 6.538, 14.468], [4.387, 2.264, 11.783], [1.707, 2.692, 14.699], [2.005, 0.528, 15.434], [8.57, 9.746, 14.768], [3.593, 3.526, 20.287], [8.685, 0.12, 12.191], [8.58, 5.377, 13.595], [4.953, 10.204, 13.926], [1.891, 4.126, 16.003]]}, "structure_after_r2SCAN": {"cell_angstrom": [10.5, 10.5, 29.0], "elements": "O Si O O O O O O O O O O O Si Si Si O O Si Si O O O O Si Si O Si Si O Si O Si O O O O Si O Si Si O O O Si O O O O O Si O O O O O O O Si O Si O Si O O Si Si Si Si O O O Hf O O Hf Hf O O O O O O O O O O O O Hf O O O Hf O Hf O O O O O O Hf O Hf O O Hf Hf Hf O O Hf O O O Hf Hf O O O O Hf O Hf Hf O Hf O Hf O Hf O O Hf Hf O O O Hf O O O Hf O O O Nb O O O O Nb O O Ti Nb O O O O O O Ti O O O Nb Ti Ti", "tags": "01100111000100001100110111110001100100111000001010010110000111100011001111121122222111212221111211212221112211212222112211212122112221122211121211111111111111111111111111", "positions_angstrom": [[9.02, 7.674, 5.892], [6.942, 0.218, 11.491], [3.096, 7.473, 10.506], [6.569, 7.898, 8.501], [5.704, 0.952, 7.543], [2.001, 7.328, 12.973], [7.142, 6.416, 12.402], [3.074, 1.156, 9.891], [7.184, 9.766, 5.954], [5.627, 4.313, 5.326], [6.888, 3.154, 7.21], [1.112, 3.8, 12.014], [9.786, 10.264, 5.851], [10.114, 6.482, 6.23], [3.222, 9.884, 6.172], [6.782, 3.162, 5.582], [4.187, 8.5, 14.489], [4.558, 6.786, 12.45], [4.653, 4.762, 6.591], [9.652, 3.538, 5.866], [5.603, 6.192, 10.159], [0.477, 7.713, 10.216], [3.261, 10.345, 7.724], [5.68, 2.881, 9.565], [5.737, 5.939, 11.726], [1.818, 6.943, 9.71], [1.644, 9.823, 9.932], [9.792, 7.577, 11.277], [9.175, 4.836, 8.488], [6.327, 1.685, 5.091], [5.993, 0.391, 6.019], [7.036, 10.106, 9.975], [7.377, 0.185, 15.552], [0.166, 2.249, 5.725], [3.303, 5.57, 6.167], [9.944, 6.002, 11.789], [5.41, 5.811, 7.557], [2.508, 6.942, 6.584], [-0.102, 7.19, 16.403], [5.601, 2.855, 11.181], [7.724, 8.836, 9.217], [2.224, 7.022, 8.176], [3.272, 8.268, 6.091], [9.987, 6.098, 7.822], [8.67, 9.215, 6.382], [1.891, 0.118, 5.55], [8.477, 7.999, 10.429], [4.352, 3.371, 7.428], [1.693, 1.04, 12.07], [10.084, 5.055, 5.419], [0.534, 0.724, 6.254], [9.771, 4.282, 9.9], [1.067, 7.062, 5.872], [-0.271, 0.596, 13.775], [6.796, 1.829, 11.553], [8.748, 9.251, 8.004], [8.274, 3.358, 5.01], [9.363, 3.619, 7.449], [5.638, 2.512, 8.016], [5.903, 4.316, 11.855], [2.495, 0.083, 11.1], [5.759, 10.1, 12.381], [0.362, 4.789, 11.006], [4.597, 10.316, 5.451], [0.81, 0.624, 7.883], [6.348, 6.304, 8.757], [9.214, 9.868, 13.402], [3.262, 7.739, 12.085], [2.168, 0.381, 8.773], [7.698, 5.417, 8.752], [3.325, 9.449, 12.035], [1.564, 5.408, 10.117], [1.245, 4.715, 19.562], [1.062, 3.716, 17.804], [6.464, 0.57, 19.559], [1.097, 0.608, 23.22], [0.774, 10.163, 19.577], [4.938, 5.944, 16.118], [2.846, 7.007, 23.652], [2.846, 9.814, 23.593], [6.345, 9.816, 23.6], [6.348, 1.758, 23.651], [2.847, 4.565, 23.598], [5.858, -0.096, 15.12], [6.413, 5.765, 19.353], [-0.542, 3.615, 19.95], [8.087, 4.611, 21.644], [2.819, 9.016, 19.939], [8.096, 7.333, 21.837], [8.096, 0.611, 23.223], [4.595, 9.859, 21.639], [4.338, 1.01, 18.519], [7.929, 1.586, 14.867], [4.785, 9.769, 19.465], [-0.744, 8.683, 20.016], [1.097, 5.859, 23.225], [0.919, 8.958, 18.052], [2.602, 7.252, 16.401], [8.086, 9.86, 21.639], [9.032, 3.605, 13.25], [6.345, 4.567, 23.606], [4.596, 4.611, 21.644], [4.598, 0.61, 23.224], [5.722, 2.467, 16.101], [0.673, 7.333, 14.489], [3.153, 5.937, 19.212], [2.846, 1.755, 23.65], [-0.652, 3.196, 22.125], [6.24, 2.022, 18.112], [-0.508, 2.236, 17.954], [1.094, 4.607, 21.642], [8.242, 8.509, 17.87], [2.849, 8.445, 22.122], [1.098, 2.08, 21.833], [4.597, 7.332, 21.839], [1.094, 9.856, 21.638], [2.475, 7.659, 18.358], [7.967, 4.53, 19.508], [-0.656, 9.815, 23.59], [-0.652, 7.007, 23.65], [9.006, 5.804, 18.437], [7.392, 0.442, 17.16], [-0.653, 8.444, 22.121], [1.322, 1.432, 18.89], [6.347, 3.201, 22.128], [7.978, 9.763, 19.391], [6.348, 7.009, 23.653], [2.848, 3.196, 22.124], [9.489, 0.658, 19.194], [2.57, 2.643, 12.858], [-0.652, 1.756, 23.65], [8.095, 5.861, 23.228], [4.599, 2.083, 21.839], [6.3, 3.261, 20.017], [2.94, 2.312, 17.93], [4.598, 5.86, 23.229], [8.097, 2.084, 21.837], [-0.654, 4.565, 23.596], [6.331, 8.615, 20.028], [4.768, 4.796, 19.561], [-0.129, 1.182, 16.31], [1.097, 7.33, 21.835], [4.76, 3.583, 17.999], [6.346, 8.45, 22.125], [6.778, 4.69, 14.737], [2.48, 0.85, 16.619], [3.221, 0.856, 14.1], [-0.732, 7.462, 18.048], [1.35, 5.44, 14.837], [9.831, 3.618, 15.951], [1.164, 9.236, 14.985], [0.832, 6.601, 19.088], [9.584, 2.348, 14.548], [4.023, 3.794, 14.003], [8.066, 3.013, 18.118], [4.311, 7.626, 16.081], [4.937, 4.046, 15.54], [3.016, 3.616, 16.303], [9.913, 8.464, 12.749], [4.392, 8.498, 17.828], [9.23, 6.4, 14.37], [4.19, 2.401, 11.762], [1.2, 2.576, 14.527], [1.481, 0.482, 15.219], [8.349, 9.566, 14.768], [2.854, 3.444, 19.942], [8.363, -0.107, 12.169], [8.087, 5.266, 13.602], [4.587, 10.156, 13.818], [1.26, 4.03, 15.792]]}, "run_times": ["melt and quench of 2 cells with the learned potential PET-MAD, 64 runs (170 atoms): 3,146 to 6,176 s each on 4 vCPUs (AMD EPYC, Intel Xeon).", "r²SCAN relaxation, 128 runs (170 atoms): 121 to 944 s each on 16 vCPUs (AMD EPYC, Intel Xeon).", "HSE06 single point, 4 runs (170 atoms): 525 to 1,645 s each on 16 vCPUs (AMD EPYC, Intel Xeon)."]}